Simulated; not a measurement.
{"formula": "CsSb2O4(PO4)", "space_group": "C2/m", "property": "refractive index and optical absorption", "method": {"name": "r²SCAN by independent particles, moved to HSE06's gap, without excitons, local fields, phonons or spin–orbit coupling", "program": "dft", "known_error": "In our tests on 54 crystals with direct gaps over 1.2 eV, it missed the refractive index measured below the gap by 3% on average, while Abbe numbers were about a quarter too high, and absorption near the edge was often only half the measured."}, "notes": ["If p, d or f levels of Sb form a band edge, spin–orbit coupling mixes them, which can brighten a weak or forbidden transition, though not one that parity forbids, and can shrink the spread between polarisations.", "The remaining notes are on the crystal's structure and ground state.", "The gap in r²SCAN is typically 20 to 30% too narrow, by our tests."], "structure": {"cell": {"a": 18.278, "b": 7.196, "c": 13.759, "beta": 120.42}, "sites": [["Cs", "4i", 0.1115, 0, 0.4276], ["Cs", "4i", 0.1364, 0, 0.9146], ["Sb", "4i", 0.3732, 0, 0.2295], ["Sb", "4i", 0.451, 0, 0.7363], ["Sb", "8j", 0.2057, 0.2511, 0.2307], ["P", "4i", 0.3413, 0, 0.4375], ["P", "4i", 0.3928, 0, 0.0038], ["O", "4i", 0.161, 0, 0.1897], ["O", "4i", 0.2478, 0, 0.7251], ["O", "4i", 0.338, 0, 0.0601], ["O", "4i", 0.39, 0, 0.5644], ["O", "4i", 0.4038, 0, 0.3936], ["O", "4i", 0.4872, 0, 0.0928], ["O", "8j", 0.0351, 0.3217, 0.7401], ["O", "8j", 0.1188, 0.2943, 0.2705], ["O", "8j", 0.127, 0.3233, 0.068], ["O", "8j", 0.2065, 0.2973, 0.808], ["O", "8j", 0.2153, 0.3245, 0.6042]], "relaxed_in": "r²SCAN", "starting_structure": "a measured one from the Crystallography Open Database"}, "values": {"refractive_index_at_long_wavelengths": 1.68, "electronic_permittivity": 2.82, "refractive_index_at_589_nm": 1.7, "refractive_index_at_589_nm_by_polarisation": {"perpendicular to the ab plane": 1.68, "along a": 1.71, "along b": 1.71}, "birefringence_at_long_wavelengths": 0.031, "birefringence_at_589_nm": 0.034, "abbe_number": 48, "onset_of_direct_absorption_at_1_per_μm_eV": 4.89, "onset_above_band_gap_eV": 0.75, "onset_of_direct_absorption_at_10_per_μm_eV": 5.59, "direct_absorption_at_589_nm_per_μm": 0, "efficiency_of_an_ideal_solar_cell_0.5_μm_thick_by_direct_absorption_percent": 0.0}, "ground_state": {"method": "r²SCAN", "program": "dft", "energy_above_hull_meV_per_atom": 0, "magnetic_order": "none"}, "notes_on_the_results": {"notes": ["Every transition is moved up by 1.11 eV, which makes the least direct gap 4.25 eV, as in HSE06. The band gap in HSE06 is 4.14 eV, and without phonons nothing is absorbed between the two.", "The transition across r²SCAN's least direct gap, at Γ, is weak: its Kane energy 2|p|²/m is 0.02 eV, as a mean over polarisations. That is summed over the 2 transitions within about 0.03 eV of the lowest. The first transition at that point whose mean Kane energy is 1 eV or more lies 0.98 eV higher.", "Direct absorption that is under 1 per μm, but can still matter in a thick piece, begins at the least direct gap of 4.25 eV.", "Some polarisation reaches 1 per μm at 4.77 eV, and at 5.23 eV all of them do, a spread of 0.46 eV. The first polarisation lies along b and the last at 43° from c, 90° apart.", "The onsets share the error of HSE06's gap. In our tests on crystals other than halides to which it gave 4 to 6 eV, HSE06 missed 14 measured band gaps by 0.4 eV on average, nearly always too narrow, and 28 edges of absorption by as much, either way."]}, "run_times": {"this_property": ["HSE06 single point with band energies (48 atoms, 12 k-points, bands at 5 k-points): 49 s on 32 vCPUs (AMD EPYC).", "r²SCAN single point with independent-particle optics (48 atoms, 24 k-points, 12-point k-mesh for the optics, 342 bands, k·p interpolation between the k-points): 52 s on 16 vCPUs (AMD EPYC).", "r²SCAN single point with independent-particle optics (48 atoms, 24 k-points, 1 k-point for the optics, 79 empty bands): 30 s on 16 vCPUs (AMD EPYC).", "Together these used 48 vCPU-minutes."]}}